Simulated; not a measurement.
{"formula": "Na2SnIr2S6", "space_group": "C2/m", "property": "refractive index and optical absorption", "method": {"name": "r²SCAN by independent particles, moved to HSE06's gap, without excitons, local fields, phonons or spin–orbit coupling", "program": "dft", "known_error": "In our tests on 54 crystals with direct gaps over 1.2 eV, it missed the refractive index measured below the gap by 3% on average, while Abbe numbers were about a quarter too high, and absorption near the edge was often only half the measured."}, "notes": ["If p, d or f levels of Ir form a band edge, spin–orbit coupling mixes them, which can brighten a weak or forbidden transition, though not one that parity forbids, and can shrink the spread between polarisations.", "If this gap lies between the filled and the empty d levels of Ir, excitations within that shell can absorb light far below it.", "The onsets share the error of HSE06's gap. In our tests on nine compounds of Pd, Pt or Ir without moments, none an oxide, fluoride or chloride, HSE06 missed the measured gap by 0.3 eV on average, either way.", "Coordinates of k are in the reciprocal axes of the conventional cell.", "The remaining notes are on the crystal's structure and ground state.", "The gap in r²SCAN is typically 20 to 30% too narrow, by our tests.", "With spin–orbit coupling a gap in r²SCAN is usually too narrow, so it needn't be nearer the real one than the gap without."], "caution": "Some of these results are doubtful; see the notes after them.", "structure": {"cell": {"a": 6.256, "b": 10.991, "c": 6.859, "beta": 107.6}, "sites": [["Na", "4g", 0, 0.1627, 0], ["Sn", "2c", 0, 0, 0.5], ["Ir", "4h", 0, 0.3328, 0.5], ["S", "4i", 0.29, 0, 0.3053], ["S", "8j", 0.24, 0.179, 0.6937]], "relaxed_in": "r²SCAN", "starting_structure": "a calculated one from the Alexandria database"}, "values": {"refractive_index_at_long_wavelengths": 2.72, "electronic_permittivity": 7.39, "refractive_index_at_589_nm": 2.97, "refractive_index_at_589_nm_by_polarisation": {"perpendicular to the ab plane": 2.51, "along b": 3.17, "along a": 3.19}, "birefringence_at_long_wavelengths": 0.5, "birefringence_at_589_nm": 0.682, "abbe_number": 7.3, "onset_of_direct_absorption_at_1_per_μm_eV": 2.86, "onset_above_band_gap_eV": 0.16, "onset_of_direct_absorption_at_10_per_μm_eV": 3.0, "direct_absorption_at_589_nm_per_μm": 0, "efficiency_of_an_ideal_solar_cell_0.5_μm_thick_by_direct_absorption_percent": 6.1}, "ground_state": {"method": "r²SCAN", "program": "dft", "energy_above_hull_meV_per_atom": 0, "magnetic_order": "none"}, "notes_on_the_results": {"notes": ["Every transition is moved up by 0.66 eV, which makes the least direct gap 2.81 eV, as in HSE06. The band gap in HSE06 is 2.71 eV, and without phonons nothing is absorbed between the two.", "The transition across r²SCAN's least direct gap, at a point near k = (0, 0.87, 0), is weak: its Kane energy 2|p|²/m is 0.17 eV, as a mean over polarisations. The first transition at that point whose mean Kane energy is 1 eV or more lies 1.43 eV higher.", "Some polarisation reaches 1 per μm at 2.82 eV, and at 2.94 eV all of them do, a spread of 0.12 eV. The first polarisation lies along a and the last nearly perpendicular to the ab plane, 85° apart.", "Up to 10 eV, the mean ε₂, smoothed by 0.1 eV, has peaks of 12 at 3.9 eV, 10 at 4.4 eV, 8.6 at 6.8 eV and 8.6 at 7.8 eV.", "Sunlight (AM1.5G) offers 3.9 mA/cm² above the band gap of 2.71 eV, of which a film 500 nm thick on a mirror, with no reflection at its front, absorbs 2.8 by direct transitions. With only the radiative loss of a perfect absorber with that gap, a film's efficiency would be 6.1%.", "Spin–orbit coupling, which is left out, narrows the least direct gap by 0.10 eV, and may move the onsets by as much. The Abbe number would be lower, with the edge so near to blue light."]}, "run_times": {"this_property": ["HSE06 single point with band energies (11 atoms, 45 k-points, bands at 10 k-points): 23 s on 16 vCPUs (Intel Xeon).", "r²SCAN single point with independent-particle optics (11 atoms, 100 k-points, 105 bands, k·p interpolation between the k-points): 35 s on 4 vCPUs (Intel Xeon).", "r²SCAN single point with independent-particle optics (11 atoms, 100 k-points, 1 k-point for the optics, 29 empty bands): 15 s on 4 vCPUs (Intel Xeon).", "Together these used 9.5 vCPU-minutes."]}}